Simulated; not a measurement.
{"formula": "YIr3P2", "space_group": "C2/m", "property": "Bader charges", "method": {"name": "r²SCAN, with Bader's analysis of the density", "program": "our DFT code", "known_error": "In our tests on over 100 crystals, our DFT code's and VASP's mean charges of an element differed by 0.01 e in the median, and by about 0.3 e at most, in perchlorates, where our DFT code's match a calculation with all the electrons."}, "notes": ["Sites are numbered by element in the order of the structure's list, and are given only where an element's atoms differ by 0.05 e or more.", "A Bader charge is not an oxidation state: in a salt it's usually smaller, and in an alloy it also counts how the atoms share the space.", "Our own script averages the atoms' charges, and gives any maximum of the density on a bond between two like atoms of a non-metal or metalloid to those atoms.", "Electrons between the atoms, as in an electride, count as an atom's unless the density has a maximum there.", "The values leave out spin–orbit coupling."], "structure": {"cell": {"a": 15.784, "b": 3.869, "c": 9.68, "beta": 107.29}, "sites": [["Y", "2a", 0, 0, 0], ["Y", "4i", 0.1518, 0, 0.6899], ["Ir", "2d", 0, 0.5, 0.5], ["Ir", "4i", 0.0411, 0, 0.3195], ["Ir", "4i", 0.2263, 0, 0.3951], ["Ir", "4i", 0.3257, 0, 0.0558], ["Ir", "4i", 0.3674, 0, 0.7914], ["P", "4i", 0.2028, 0, 0.137], ["P", "4i", 0.3641, 0, 0.5491], ["P", "4i", 0.4606, 0, 0.2218]], "relaxed_in": "r²SCAN", "starting_structure": "a calculated one from the Alexandria database"}, "values": {"mean_charges_e": {"Y": 1.83, "Ir": -0.5, "P": -0.17}, "charges_of_unlike_sites_e": {"Ir1": -0.46, "Ir2": -0.45, "Ir3": -0.44, "Ir4": -0.59, "Ir5": -0.53, "P1": -0.18, "P2": -0.07, "P3": -0.26}, "mean_basin_volumes_Å3": {"Y": 13.7, "Ir": 17.8, "P": 13.5}}, "ground_state": {"method": "r²SCAN", "program": "our DFT code", "energy_above_hull_meV_per_atom": 20, "magnetic_order": "none"}, "notes_on_the_results": {"notes": ["The remaining notes are on the crystal's structure and ground state.", "Another structure of this formula, one built by analogy with a form of YCo₃P₂, in space group Pmmn, lies 8 meV per atom below the crystal."]}, "run_times": {"this_property": ["Our DFT code, r²SCAN single point with Bader charges (18 atoms, 375 k-points): 32 s on 16 vCPUs (AMD EPYC)."]}}